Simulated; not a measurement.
{"formula": "Cs5Au3F", "space_group": "I4/mcm", "property": "Mössbauer parameters", "of": {"nucleus": "197Au"}, "method": {"name": "r²SCAN", "program": "dft", "known_error": "Those of linear gold(I) were 11 to 38% too small, and those of square-planar gold(III) up to 1.9 mm/s off, most of all where the measured one is near zero."}, "notes": ["Spin–orbit coupling is left out, which can move the gradients at and beside Au. In our tests it moved some heavy elements' by next to nothing, and Bi's in Bi₂Se₃ by over half.", "The line was fitted to shifts from −1.47 to +2.45 mm/s, so one outside that range may be further off."], "structure": {"cell": {"a": 9.215, "c": 17.484}, "sites": [["Cs", "4c", 0, 0, 0], ["Cs", "16l", 0.1657, 0.6657, 0.1487], ["Au", "4a", 0, 0, 0.25], ["Au", "8h", 0.389, 0.889, 0], ["F", "4b", 0, 0.5, 0.25]], "relaxed_in": "r²SCAN", "starting_structure": "a calculated one from the Alexandria database"}, "values": {"sites": {"Au1": {"isomer_shift_mm_per_s": null, "quadrupole_splitting_mm_per_s": -1.25, "Vzz_1e21_V_per_m2": -11.8, "asymmetry": 0, "Vzz_axis": "along c"}, "Au2": {"isomer_shift_mm_per_s": null, "quadrupole_splitting_mm_per_s": -1.8, "Vzz_1e21_V_per_m2": -16.9, "asymmetry": 0.0, "Vzz_axis": "at right angles to c (towards a neighbouring Au)"}}}, "ground_state": {"method": "r²SCAN", "program": "dft", "energy_above_hull_meV_per_atom": 26, "magnetic_order": "none"}, "notes_on_the_results": {"notes": ["The parameters are for atoms at rest. Velocities are for the γ ray of 77.3 keV. The splitting has the sign of eQVzz, for the ground level's tabulated quadrupole moment Q of +547 mb (Stone, IAEA, INDC(NDS)-0833, 2021). A site's number counts its element's sites in the structure's order.", "At Au1 the isomer shift comes out as +7.21 mm/s.", "At Au2 the isomer shift comes out as +7.55 mm/s.", "By Löwdin's projections in the DFT code, Au1's d orbitals hold 9.83 electrons, and dxy + dx²−y² − (dxz + dyz)/2 − dz² is 0.00, with z along the axis of Vzz; Au2's d orbitals hold 9.80 electrons, and dxy + dx²−y² − (dxz + dyz)/2 − dz² is 0.00, with z along the axis of Vzz. These counts move charge from anions to cations, so they compare only between sites with like neighbours, and to about 0.03 electron. A positive imbalance makes Vzz more positive, but uneven p orbitals, which aren't counted, often outweigh it.", "The isomer shift is against a source in Pt, from the density at the nucleus by a straight line that is fitted to the measured shifts of 12 sites. It misses those by nearly a fifth of their range, so the shift isn't given as a value."]}, "run_times": {"this_property": ["r²SCAN single point with electric field gradients (18 atoms, 245 k-points): 37 s on 4 vCPUs (Intel Xeon).", "r²SCAN single point with electric field gradients on a coarser k-mesh as a check (18 atoms, 147 k-points): 93 s on 4 vCPUs (Intel Xeon).", "r²SCAN single point (18 atoms, 147 k-points): 21 s on 16 vCPUs (Intel Xeon).", "Together these used 14 vCPU-minutes."]}}